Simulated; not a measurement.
{"formula": "Pb", "space_group": "Fm-3m", "property": "sound speeds, the Debye temperature, and rough estimates of the thermal conductivity", "method": {"name": "Christoffel's equation for sound, starting from the crystal as relaxed in SCAN", "program": "VASP 6.6.1", "run_in": "SCAN", "by_quantity": ["Debye temperature, longitudinal speed of sound, transverse speed of sound: SCAN, from the elastic constants"], "in_general": "The elastic constants, from strained cells in the ground state's own method, give the speeds and the Debye temperature. Cahill's model gives the conductivity of a glass, and Slack's formula a rough one for the crystal, with no scattering calculated and the anharmonicity guessed from Poisson's ratio. In our test on 51 measured crystals, with r²SCAN's elastic constants, Slack's was typically off by a factor of 2.6, either way. The ground state's own program gives the stresses. Our own scripts fit the elastic constants to them, and apply the published formulas."}, "values": {"longitudinal_sound_speed_of_a_polycrystal_in_km/s": 2.33, "shear_sound_speed_of_a_polycrystal_in_km/s": 1.01, "Debye_mean_of_the_sound_speeds_in_km/s": 1.12, "highest_sound_speed_in_any_direction_in_km/s": 2.5, "lowest_sound_speed_in_any_direction_in_km/s": 0.7, "acoustic_impedance_of_a_polycrystal_in_MRayl": 26.1, "Debye_temperature_from_the_elastic_constants_in_K": 106, "least_lattice_thermal_conductivity_at_300_K_by_Cahill's_model_in_W/(m_K)": 0.24, "lattice_thermal_conductivity_at_300_K_by_Slack's_formula_in_W/(m_K)": null}, "structure": {"cell": {"a": 4.969}, "sites": [["Pb", "4a", 0, 0, 0]], "relaxed_in": "SCAN", "starting_structure": "a measured one from the Crystallography Open Database"}, "notes_on_the_results": {"notes": ["Sound, from the elastic constants by VASP's SCAN: in a polycrystal 2.33 km/s lengthwise and 1.01 in shear, from a bulk modulus of 45.7 GPa, a shear modulus of 11.3 GPa and a density of 11.22 g/cm³. Its acoustic impedance is 26.1 MRayl.", "The three waves' speeds in km/s are 2.17, 1.28 and 1.28 along a. Over all directions they range from 0.70 to 2.50.", "Debye temperature: 106 K, from a mean speed of 1.12 km/s, which is over the single crystal's directions and weights the slowest waves most.", "Cahill's model gives 0.24 W/(m K) at 300 K for the conductivity that its lattice would have as a glass, which is roughly the least that it could have.", "In SCAN it is a metal, whose electrons carry and scatter heat, so Slack's estimate is left out."]}, "run_times": {"this_calculation": ["The learned potential PET-OMat, finite-difference Hessian to precondition DFT's relaxation, 2 runs (1 atom): 1 s each on 4 vCPUs (Intel Xeon).", "VASP, SCAN relaxation in a fixed cell for the elastic constants, 2 runs (1 atom, 23×23×23 k-mesh, 1 step): 2.0 to 2.2 min each on 16 vCPUs.", "Together these used 68 vCPU-minutes."]}}